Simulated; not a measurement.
{"fragment": "H", "formula": "H", "covered_by": "H*, 8 in the cell, or 5.1 a nm²", "face": "Rh(111)", "about": "Part of a network of reactions for the thermal atomic layer deposition of Rh on itself. The slab was cut from the crystal at rev-vdW-DF2's lattice (a = 3.811 Å), and is 6.6 Å thick, with its lowest 50% of atoms held. In rev-vdW-DF2's tests of this slab with Cl, CO and an adatom, a finer k-mesh than the energies' moved an energy of adsorption by up to 0.01 eV (0.6%), a wider cell (where the site was the same) by 0.04 eV (2.1%), and more held layers by 0.06 eV (3.0%), where the percentages are of those energies' mean size. The clean slab has no moment in rev-vdW-DF2, but r²SCAN+rVV10 has a magnetic state that is 3 meV an atom lower, which isn't used.", "method": "Plane-wave PAW DFT in our DFT code. rev-vdW-DF2 made the structures and vibrations, from starts that learned potentials proposed, and r²SCAN+rVV10, optB88-vdW and RPBE are single points on those structures. optB88-vdW is close kin to rev-vdW-DF2, so their agreement shows little. RPBE has no dispersion, so it binds large fragments too weakly, to the slab and to each other. A star marks what is adsorbed. Energies are electronic, with no zero-point energy unless they say so. PET-MAD ran with D3 dispersion. The slab is Rh100, with its lowest 50 atoms held, in a cell of 1.57 nm² by 20 Å, with a dipole correction. Its k-mesh is 2×2 shifted for structures and 3×3 for energies, which are extrapolated from a Gaussian smearing of 0.2 eV. Each energy had a search for lower electronic states. rev-vdW-DF2's also tested for a magnet, and the other methods have spin only where it found one. In a bond or a structure the slab's atoms are marked (s) and the layer's (l), and z is from the slab's highest atom under the layer alone. Atoms count as bonded within 1.22 times the sum of their covalent radii plus 0.1 Å, and hollows of different stacking aren't told apart. Wavenumbers are with the slab held still, so by the reduced mass the stretch of a bond to one of its atoms is too low, by up to about half where that atom is much the lighter. The layer is held still too, so the stretch of a heavy atom's bond to one of its light atoms can be several times too low. The layer's copies are spectators, and whatever the equation names is added to them. Every structure has that same count, which stay whole on the slab but are arranged anew, and its energy is taken against the layer alone, as its own search arranged it, which needn't be the lowest way. What is added can squeeze the spectators into the rest of a small cell, which can cost more than on a wide face at this coverage. Only a metal atom that is added, bare or in a complex, may bond to spectators, and not if one of its ligands is their like. Any other bond to one counts as another species, and so as another step. Whether such a layer would form, or last at a process's temperature, isn't tested here.", "the_layer_alone_in_rev-vdW-DF2": {"copies_by_their_bonds": {"H to 3 Rh": 8}}, "known_errors": ["Against 9 binding energies of H, O and small molecules on Ru, Rh and Ir, derived from measurements, the mean absolute error was 0.33 eV (29% of the mean size) in rev-vdW-DF2, 0.49 (43%) in r²SCAN+rVV10, 0.33 (29%) in optB88-vdW and 0.29 (25%) in RPBE. In rev-vdW-DF2, all of them were too strong. RPBE's error is mostly that of NH₃ and two alkanes, which it binds too weakly or not at all. In rev-vdW-DF2, 7 differences between them of over 0.2 eV (0.61 on average) were 25% off, and 100% had the right sign. So rev-vdW-DF2 missed our pass mark (0.2 eV and 25%, with differences under 50% off and 85% right in sign). Trends between faces are barely tested. No measured case had a halogen, a precursor or a large ligand, or was on Mo or a compound.", "That check is of clean faces. Among spectators only two values were checked, water's binding among O on Ru and CO's barrier to burning among O on Rh (with 0.44 of a layer, against the measured 0.5), and the mean absolute error was 0.18 eV (20% of the mean size) in rev-vdW-DF2, 0.33 (37%) in r²SCAN+rVV10, 0.18 (21%) in optB88-vdW and 0.27 (30%) in RPBE. These are too few for a pass.", "A lower arrangement may exist. A fragment that is no step's reactant has seldom had such a start.", "Of 161 random states and tops on covered faces, a search twice as long from another seed found one lower by over 0.1 eV for 29 (18%), by 1.12 eV at most, and only a higher one for 25. It found one for 1 of the 2 that had none.", "In 14 random cases with no spin in the narrower cells, VASP's r²SCAN+rVV10 gave the saddles' heights over their two ends within 0.008 eV of this program's on average (1.0% of their mean size), and 0.04 eV at worst."], "search": "The learned potential PET-MAD relaxed 56 starts, and then 32 changes to the lowest. Another learned potential relaxed the lowest again. DFT relaxed 4 of the proposed structures.", "reaction": "0.5 H2(g) → H*", "its_energy_eV": {"covered": {"rev-vdW-DF2": -0.5, "r²SCAN+rVV10": -0.61, "optB88-vdW": -0.44, "RPBE": -0.35, "range": "0.26 eV, 55% of their mean size (0.17 eV without RPBE)", "signs": "agree"}, "clean": {"rev-vdW-DF2": -0.52, "r²SCAN+rVV10": -0.64, "optB88-vdW": -0.46, "RPBE": -0.37}}, "rise_from_the_clean_face_eV": {"rev-vdW-DF2": 0.02, "r²SCAN+rVV10": 0.03, "optB88-vdW": 0.02, "RPBE": 0.03, "range": "0.01 eV, of values near zero (0.01 eV without RPBE)", "signs": "too near zero to tell"}, "in_rev-vdW-DF2": {"bonded": "H to 3 Rh", "bonded_on_the_clean_face": "H to 3 Rh", "bonds_to_the_slab_Å": {"H1–Rh(s)": [1.84, 1.85, 1.87]}, "bader_charge_e": -0.16, "work_function_eV": {"the_layer_alone": 5.48, "with_it": 5.48}, "wavenumbers_cm-1": "725 773 1105", "to_the_nearest_spectators_Å": ["H1–H(l) 2.73", "H1–H(l) 4.66", "H1–H(l) 4.67"], "structure_Å": "H1 0.00 0.00 0.95; Rh(s) 0.00 -1.56 -0.04; Rh(s) -1.37 0.80 -0.03; Rh(s) 1.37 0.78 0.00; H(l) 1.37 2.36 0.95; H(l) -4.06 -2.30 0.95; H(l) -4.03 2.35 0.94"}, "notes": ["Some of the clean face's values are from a cell of another width."], "run_times": ["a search for a fragment's layers with the learned potential PET-MAD (137 atoms): 1,607 s on 16 vCPUs (AMD EPYC).", "anneals by molecular dynamics, and relaxations with a learned potential, and not DFT (108 atoms): 67 s on one shared H100.", "relaxations with a learned potential, and not DFT, 2 runs (108 to 109 atoms): 1 s each on one shared H100.", "rev-vdW-DF2 relaxation of a slab in our DFT code, 8 runs (108 to 109 atoms): 54 to 100 s each on 16 vCPUs (AMD EPYC, Intel Xeon).", "rev-vdW-DF2 single point on a slab in our DFT code, with a search for lower electronic states, 4 runs (108 to 109 atoms): 48 to 528 s each on 16 vCPUs (AMD EPYC).", "a search for a fragment's poses with the learned potential PET-MAD (101 atoms): 57 s on 16 vCPUs (AMD EPYC).", "a search for a fragment's poses among spectators with the learned potential PET-MAD (109 atoms): 171 s on 16 vCPUs (AMD EPYC).", "r²SCAN+rVV10 single point on a slab in our DFT code, with a search for lower electronic states, 2 runs (108 to 109 atoms): 221 to 237 s each on 16 vCPUs (AMD EPYC).", "optB88-vdW single point on a slab in our DFT code, with a search for lower electronic states, 2 runs (108 to 109 atoms): 73 s each on 16 vCPUs (AMD EPYC).", "RPBE single point on a slab in our DFT code, with a search for lower electronic states, 2 runs (108 to 109 atoms): 67 to 74 s each on 16 vCPUs (AMD EPYC).", "rev-vdW-DF2 force constants of an adsorbate by finite differences in our DFT code (109 atoms): 183 s on 16 vCPUs (AMD EPYC)."]}